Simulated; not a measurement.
{"formula": "CuN3", "space_group": "I4_1/amd", "property": "the electronic and static permittivities, Born charges and optical vibrations at Γ", "method": {"name": "the dielectric response, starting from the crystal as relaxed in RPBE", "program": "our DFT code", "run_in": "RPBE", "as_run": ["Our DFT code calculated the response to a field and the vibrations at Γ by perturbation theory in RPBE, for the relaxed crystal."], "by_quantity": ["birefringence: RPBE, of the electrons alone, at long wavelengths; in size", "refractive index: RPBE, of the electrons alone, at long wavelengths"], "in_general": "Perturbation theory gives the electronic permittivity and, except in most magnets, the Born charges. Where it can't take the ground state's functional, another stands in. Harmonic vibrations give the ions' part. Against measurements, r²SCAN's electronic permittivity was typically 5% off (HSE06's 2%), at worst 31% high or 66% low, and the top frequency 3%. Across 120 crystals, r²SCAN's static permittivity was typically 4% off below 20, and 21% above. Our DFT code gives the electrons' response and force constants. A repeat uses VASP. Our own scripts take slopes where runs give only forces or Berry phases, impose symmetry and sum rules, find the modes, and apply Gonze and Lee's formulas."}, "notes": ["Our DFT code calculated the response to a field and the vibrations at Γ by perturbation theory in RPBE, for the relaxed crystal."], "caution": "Some of these results are doubtful; see the notes after them.", "structure": {"origin_choice": 2, "cell": {"a": 12.829, "c": 5.82}, "sites": [["Cu", "8c", 0, 0, 0], ["N", "8d", 0, 0, 0.5], ["N", "16h", 0, 0.0281, 0.6929]], "relaxed_in": "RPBE", "starting_structure": "a measured one from the Crystallography Open Database"}, "values": {"electronic_permittivity": 2.56, "static_permittivity": 3.2, "refractive_index": 1.601, "birefringence": 0.818, "lowest_optical_vibration_at_Γ_in_cm⁻¹": -25, "highest_vibration_at_Γ_without_the_longitudinal_shift_in_cm⁻¹": 2181, "highest_vibration_at_Γ_with_the_longitudinal_shift_in_cm⁻¹": 2250}, "notes_on_the_results": {"notes": ["Electronic permittivity ε∞, with the ions held: 1.64 in the plane of a and b and 4.41 along c, with a mean of 2.56. Well below the gap and above the vibrations, the mean gives a refractive index of 1.601, and the birefringence is 0.818, with the higher index for a field along c.", "Born charges in e, as means over directions: Cu +0.52 (principal values +0.23, +0.41 and +0.91), N1 +1.79 (principal values −0.03, +0.03 and +5.36), N2 −1.15 (principal values −3.09, −0.23 and −0.14).", "Static permittivity, with the ions free and the cell held: 1.90 in the plane of a and b and 5.74 along c, with a mean of 3.18. Of the 0.62 that the ions add to the mean, 0.29 comes from the vibration at 131 cm⁻¹ (kinetic energy 61% N and 39% Cu), 0.11 from that at 120 cm⁻¹ (61% N and 39% Cu) and 0.09 from that at 2181 cm⁻¹ (100% N). No mean frequency of the polar vibrations is given, since the lowest vibration came out imaginary.", "Optical vibrations at Γ, without the longitudinal shift, run from 25i to 2181 cm⁻¹, and number 45. Other imaginary ones lie at 2i cm⁻¹. The lowest one's kinetic energy is 100% N, and the highest one's 100% N. With the field that a long polar wave brings, the highest frequency in any direction is 2250 cm⁻¹.", "The lowest frequency is too near zero to tell whether the crystal would distort, since for such a vibration a real one under 34 cm⁻¹ can't be told from an imaginary one.", "By site, the lowest vibration's kinetic energy is 100% N2."], "on_the_method": {"caveats": ["No mean frequency of the polar vibrations is given, since the lowest vibration came out imaginary.", "Other imaginary ones lie at 2i cm⁻¹.", "The lowest frequency is too near zero to tell whether the crystal would distort, since for such a vibration a real one under 34 cm⁻¹ can't be told from an imaginary one."]}}, "run_times": {"this_calculation": ["Our DFT code, RPBE DFPT Γ-point phonons, permittivity and Born charges with their ground state (16 atoms, 45 k-points, 96-point k-mesh for the field's response in a reduced basis): 6.3 min on 16 vCPUs (Intel Xeon)."]}}